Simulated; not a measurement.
{"property": "charge levels of a point defect", "host": "bulk hexagonal BN", "formula": "BN", "space_group": "P6_3/mmc", "defect": "Be on a site of B", "symbol": "Be_B", "method": "The defects' values and the gaps are calculated by DFT, and not measured. The main ones are the hybrid HSE06's, with PBE0's and r²SCAN's beside them where those were obtained. The program is the DFT code, a plane-wave PAW code, at 420 eV, with one mean-value k-point in each supercell. In every functional the cell is held at the measured lattice, and the host's sites and the distances between them are r²SCAN's. At each charge r²SCAN relaxed many starts in the small cell (sites, bonds made or broken, spins and random moves), and the best of those in the main cell. HSE06 then relaxed the best few at the charges that might be stable, with further starts where a carrier might settle on one atom. PBE0, whose gap is wider, relaxed HSE06's lowest states again. Charged cells have Kumagai and Oba's correction (Phys. Rev. B 89, 195205), by our own code, with the static permittivity. Band edges are the perfect crystal's in the same functional, a hybrid's from a coarse mesh plus r²SCAN's change to a fine one, and they aren't shifted to the measured gap. As a check of the size, r²SCAN's lowest structures were relaxed again in the large cell. There is no spin–orbit coupling, dispersion term or vibrational energy. Each run's spin is collinear and fixed. Open shells with no net spin were tried only on dangling bonds in a covalent crystal, or where some moments had turned over by themselves. Holes on separate anions were mostly tried only with parallel spins, so their net spin is undecided.", "known_error": "Against 60 measured levels of pairs, most of them in Si and none a deep one in an oxide, this method's HSE06 missed by 0.09 eV on average and by at most 0.42, so close levels or spins may be in the wrong order, and 14 of the 60 came out metastable or at or beyond a band's edge. Against 18 measured binding energies HSE06 missed by 0.21 eV on average and by at most 0.74, nearly always binding too strongly. Other functionals' values weren't checked against measurements. Levels in wide-gap oxides and nitrides are probably less sure, since they move with the share of exact exchange. The large cell moved about 95% of r²SCAN's levels and bindings by 0.09 eV or less, though it tends to move a layered host's further. Searching 61 defects again, with three times the random moves, found a lower state in HSE06 for 5 of them, by 0.2 to 0.5 eV, and at 7 of 183 stable charges.", "definitions": "Each charge has the lowest sites, shape and spin that were found for it, so a level may join states on unlike sites. Levels are thermodynamic. Stable charges, structures and unlabelled values are HSE06's. A level at or just beyond an edge is of a localised state, and may lie inside the real gap, above all where HSE06's is too narrow. Another functional's values are for the same charges, from its own valence band, and may lie outside its own gap. They're left out where no such state was obtained in it, or its lowest isn't counted. A state isn't counted if a carrier has over 30% of its weight spread on the far half of the atoms, so shallow, hydrogen-like levels are missing, and such a donor or acceptor shows as charged across the gap. Nor is one in which the host breaks down at an extreme charge, by joining its anions with more holes than the parts bring or by further atoms leaving their sites, though most that have a milder charge's shape do count, as do most pairs with v_O at +2. Such states weren't searched in full. A state's energy is its cell's less the perfect cell's, with its electrons exchanged at the valence band's top and no reservoir for its atoms. Its nearest atoms are in Å from its middle. An atom's moment is the spin in its share of the cell, which can be a neighbour's dangling bond's. A small v is a vacancy.", "notes_with_values_in_HSE06_unless_they_name_another_method": [], "band_gap_eV": {"HSE06": 5.55, "PBE0": 6.3, "r2SCAN": 4.79}, "stable_charges_in_HSE06": [0, -1], "charge_transition_levels": [{"transition": "(0/-1)", "above_valence_band_eV": {"HSE06": 0.69, "PBE0": 1.04, "r2SCAN": 0.45, "r2SCAN_in_the_large_cell": 0.55}, "below_conduction_band_in_HSE06_eV": 4.87}], "states": [{"method": "HSE06", "charge": 2, "stable_for_fermi_levels_eV": null, "net_spin_μB": 3, "structure": "One Be lies on a 3-fold site of B, with 3 N at 1.55 to 1.56 Å. Its largest moments, in μB, are 0.43 on N, 0.37 on N and 0.35 on N.", "energy_eV": {"HSE06": 67.727}, "of_which_Kumagai_Oba_correction_eV": 1.0}, {"method": "HSE06", "charge": 1, "stable_for_fermi_levels_eV": null, "net_spin_μB": 2, "structure": "One Be lies on a 3-fold site of B, with 3 N at 1.53 to 1.57 Å. Its largest moments, in μB, are 0.47 on N, 0.38 on N and 0.21 on N.", "energy_eV": {"HSE06": 67.067}, "of_which_Kumagai_Oba_correction_eV": 0.255}, {"method": "HSE06", "charge": 0, "stable_for_fermi_levels_eV": [0.0, 0.69], "net_spin_μB": 1, "structure": "One Be lies on a 3-fold site of B, with 3 N at 1.53 to 1.59 Å. Its largest moments, in μB, are 0.57 on N.", "energy_eV": {"HSE06": 67.013}, "of_which_Kumagai_Oba_correction_eV": 0, "nearest_atoms": ["Be 0.00 0.00 0.00", "N 1.34 -0.74 0.00", "N -1.34 -0.74 0.00", "N 0.00 1.59 0.00"]}, {"method": "HSE06", "charge": -1, "stable_for_fermi_levels_eV": [0.69, 5.55], "net_spin_μB": 0, "structure": "One Be lies on a 3-fold site of B, with 3 N at 1.55 Å.", "energy_eV": {"HSE06": 67.699}, "of_which_Kumagai_Oba_correction_eV": 0.327, "nearest_atoms": ["Be 0.00 0.00 0.00", "N 0.00 1.55 0.00", "N -1.34 -0.77 0.00", "N 1.34 -0.77 0.00"]}], "search": {"charges_tried": [-3, -2, -1, 0, 1, 2, 3], "r2SCAN_relaxations_in_the_small_cell": 332, "r2SCAN_relaxations_in_the_main_cell": 18, "HSE06_relaxations": 12}, "host_crystal": {"lattice": "measured (Wyckoff, Crystal Structures, volume 1, 1963), with the atoms relaxed in r²SCAN", "primitive_cell_Å": ["2.5040 0.0000 0.0000", "-1.2520 2.1685 0.0000", "0.0000 0.0000 6.6610"], "atoms_Å": ["B 0.0000 1.4457 1.6652", "B 1.2520 0.7228 4.9958", "N 0.0000 1.4457 4.9958", "N 1.2520 0.7228 1.6652"], "static_permittivity_in_r2SCAN_xx_yy_zz": [6.2, 6.2, 3.1], "supercells": {"small": {"atoms": 96, "nearest_image_Å": 10}, "main": {"atoms": 168, "nearest_image_Å": 12.8, "matrix": [[-2, 3, -1], [-2, 3, 1], [5, 3, -1]], "k_point": [0.23, 0.27, 0.25]}, "large": {"atoms": 344, "nearest_image_Å": 15.9}}}, "run_times": ["search of many r²SCAN relaxations, four at a time, in the small cell, 8 runs (96 atoms): 43 to 1,027 s each on 16 vCPUs (AMD EPYC).", "r²SCAN relaxation, in the main cell, 19 runs: 29 to 134 s each on 8 vCPUs (AMD EPYC).", "HSE06 band edges, in the primitive cell (4 atoms): 6 s on 32 vCPUs (AMD EPYC).", "r²SCAN band edges, in the primitive cell, 2 runs (4 atoms): 7 s each on 32 vCPUs (AMD EPYC).", "HSE06 relaxation, in the main cell, 13 runs: 5 to 17 s each on one H100.", "r²SCAN relaxation, in the large cell, 5 runs: 4 to 7 s each on one H100.", "PBE0 relaxation, in the main cell, 5 runs: 4 to 16 s each on one H100.", "PBE0 band edges, in the primitive cell (4 atoms): 7 s on 32 vCPUs (AMD EPYC)."]}